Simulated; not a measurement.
{"property": "capture of carriers at a defect's level", "host": "α-quartz SiO₂", "formula": "SiO2", "space_group": "P3_221", "defect": "Hf on a site of Si next to S on a site of O", "symbol": "Hf_Si–S_O", "level": "(0/-1)", "series": ["Capture at the levels of Hf_Si–S_O in α-quartz SiO₂", "Capture at the (0/-1) level of Hf_Si in α-quartz SiO₂, alone and with a neighbouring defect", "Capture at the (0/-1) level of S_O in α-quartz SiO₂, alone and with a neighbouring defect"], "method": "Every value is calculated by DFT, and not measured, in our plane-wave PAW DFT code. Each is under its method's name: the screened hybrid HSE06; DD-r²SCAN, which is r²SCAN with a share of 1/ε∞ = 0.417 of unscreened exact exchange; the middle-range hybrid HISS; or plain r²SCAN, whose gap is too narrow. The cell has 144 sites, on r²SCAN's lattice, with one mean-value k-point and smooth cutoffs centred on 510 eV (HSE06 and HISS) and 540 eV (DD-r²SCAN and r²SCAN). Each charge's start came from a search of many sites, shapes and spins in r²SCAN and HSE06, on an earlier build. HSE06 relaxed those starts. To find two states that a downhill path joins, one charge's structure is then given the other charge and relaxed. Each method relaxed both states at those spins, and followed each along the line through the minima, with closed shells kept unpolarised. Lower electronic states were searched for at both minima's structures, and not at the other points. The points take a looser SCF tolerance than the default, which moved a test's energy by under 0.2 meV. Where the carrier leaves its orbital on the defect, the difference of the two curves is extended as a straight line. Levels have Kumagai and Oba's correction (Phys. Rev. B 89, 195205), and count from that method's own band edges. The ions beyond the cell are added, as a second vibration that a point charge displaces, to the relaxation energies, Huang–Rhys factors, light, barriers and cross-sections. Cross-sections follow Alkauskas, Yan and Van de Walle (Phys. Rev. B 90, 075202), on each method's anharmonic curves. All take HSE06's electron–phonon coupling with the bands within 26 meV of the edge, uncorrected for the cell's charge, and a point charge's Sommerfeld factor at HSE06's harmonic mean mass. That analysis is by our own code. There is no spin–orbit coupling, dispersion term, vibrational entropy or narrowing of the gap by vibrations.", "lab_check": {"result": "This kind missed most of the marks that were set before it was compared with measurements. Only its levels passed. The figures are HSE06's, mostly for Si, Ge and GaN, and no gate oxide or silicon nitride was checked.", "levels": "Passed in HSE06 and DD-r²SCAN, and missed in the other two. 55 of 57 were found, and missed by 0.13 eV on average (10% of the gap), and by up to 0.67. DD-r²SCAN's missed by 0.13, HISS's by 0.18 and r²SCAN's by 0.28. Differences within a host missed by 0.14 eV, which is 90% of their mean size, though those over 0.2 eV had the right sign in 93% of pairs. The only three in oxides (Ga₂O₃ and ZnO) were all about 0.4 eV too shallow (34 to 71% of their depth). HSE06's gaps of GaN and AlN are 8% too narrow, and the other hybrids' 5 to 16% too wide. Oxides' gaps may be further off.", "relaxation_energies": "Missed. 20 were too large by 0.17 eV on average (53% of the measured mean), as an offset and not a factor, and the other hybrids' were larger still. In GaN about 0.07 eV of that comes from how the measured ones are defined. Changes within a host were good to 28%, and those over 0.1 eV had the right sign in 96% of pairs. Ten phonon energies were 37% too low, largely as they leave out the ions beyond the cell.", "light": "Missed. All 16 energies were too low, by 0.45 eV on average (17%; DD-r²SCAN's missed by 12% and HISS's by 11%) and by up to 1.3 in ZnO, though changes over 0.2 eV within a host all had the right sign. Ten widths in GaN were within 11% on average, but their order was unreliable.", "cross_sections": "Missed badly. 30 of 44 got a value. The 16 that release under three times their relaxation energy were off by a median factor of 10, and by up to 10⁵. The other 14 were off by a median factor of about 6,000, and by up to 10¹⁰ or more, nearly all too low, as were all 7 at attractive centres.", "barriers": "Missed. The cross-sections' own had a value for only 11, which missed by 0.02 eV on average, or as much as their size. Of the 16 classical barriers on the curves, 8 were under 0.1 eV, and the rest were 0.12 to 2.3 eV. So a high barrier or a small cross-section here doesn't show that the real capture is slow."}, "known_error": "A random sample, of 69 levels of 25 defects, was repeated in HSE06 in a cell about twice as large, at one k-point. In gaps over 2 eV the levels moved by 0.3% of the gap on average, the relaxation energies by 1.5% of their mean and the barriers by 5% of theirs. In narrower gaps those were 1.3%, 7% and 27%, the last mostly in a few cases. Cross-sections typically moved under twofold, but at worst by over 10⁵ (in Ge). By the later, fuller set of those repeats, about one in nine distances between the minima, and one in seven Huang–Rhys factors, moved by 10% or more. Searching 26 crossings in all coordinates changed their barriers by about 20% of their mean, and lowered 5 by over 0.1 eV. In a small cell, VASP's HSE06 repeated 172 sums of the two relaxation energies to 0.3% of their mean in the wider gaps, and to 0.5% in the narrower. In one more it ended in another electronic state, and was 55% higher. A barrier that rests on an extended curve is rough. Searching 61 defects again, with three times the random moves, found a lower state at 7 of their 183 stable charges (4%).", "definitions": "Q is the mass-weighted distance along the straight line from the higher charge's minimum (x = 0) to the lower's (x = 1). A charge's relaxation energy is its energy at the other's structure above its own minimum. Its phonon energy is from the cell's curvature along Q about that minimum, and its Huang–Rhys factor counts the phonons in its relaxation. A barrier on the curves is the least classical energy at which the two states meet, with the carrier at its band's edge. Tunnelling or a crossing off the line can make a real activation energy far lower, and a repulsive centre's field adds to it. Marcus's is (released − λ)²/4λ, for the mean relaxation energy λ, where the two are within twofold. A capture is inverted if it releases more than the final charge's relaxation energy. Light's energies are vertical ones, between the level and that band's edge. They're given where they lie in the gap and both charges keep the carrier on the defect, and don't show that it glows. A width is at half height, for a Gaussian. It takes one vibration along the line for all those in the cell, and so is narrower than they would give wherever soft and stiff ones both take part. A cross-section is for direct capture by many phonons alone, into one final structure, and is the coefficient over √(3kT/m), with the density-of-states mass. It leaves out capture through excited or hydrogen-like states, other vibrations, Auger capture and light, so a real one can be far larger. The carrier is taken to be in its band, though many oxides trap holes by themselves. A host's atom between the sites, with an empty site beside it, has sometimes just swung aside by about 1 Å, with its bonds whole. A small v is a vacancy.", "notes_with_values_in_HSE06_unless_they_name_another_method": ["Some of these results are doubtful; see the notes after them."], "band_gap_eV": {"HSE06": 7.82, "DD-r²SCAN": 10.58, "HISS": 8.97, "r²SCAN": 6.61}, "level_above_valence_band_eV": {"HSE06": 7.25, "DD-r²SCAN": 9.0, "HISS": 8.04, "r²SCAN": 6.33}, "distance_between_the_minima_u½Å": {"HSE06": 7.16, "DD-r²SCAN": 6.38, "HISS": 7.06, "r²SCAN": 7.61}, "longest_move_of_an_atom_Å": {"HSE06": 0.44, "DD-r²SCAN": 0.37, "HISS": 0.42, "r²SCAN": 0.47}, "part_of_each_relaxation_energy_from_ions_beyond_the_cell_eV": 0.33, "states": [{"charge": 0, "net_spin_μB": 0, "structure_in_HSE06": "One Hf lies 0.41 Å from a 4-fold site of Si, with 3 O at 1.91 Å and 1 S at 2.37 Å. One S lies 0.62 Å from a 2-fold site of O, with 1 Si at 2.05 Å and 1 Hf at 2.37 Å. Those two atoms are 2.37 Å apart.", "relaxation_energy_eV": {"HSE06": 1.8, "DD-r²SCAN": 1.59, "HISS": 1.75, "r²SCAN": 1.8}, "phonon_energy_meV": {"HSE06": 15, "DD-r²SCAN": 17, "HISS": 16, "r²SCAN": 15}, "Huang_Rhys_factor": {"HSE06": 98.0, "DD-r²SCAN": 79.0, "HISS": 94.0, "r²SCAN": 100.0}}, {"charge": -1, "net_spin_μB": 1, "structure_in_HSE06": "One Hf lies on a 4-fold site of Si, with 3 O at 1.94 to 1.97 Å and 1 S at 2.42 Å. One S lies between the sites, with 1 Si at 2.06 Å and 1 Hf at 2.42 Å. A 2-fold site of O is empty, 1.61 Å from the Hf and 1.05 Å from the S. Those two atoms are 2.42 Å apart.", "relaxation_is_a_rough_one_from_an_extended_curve_in": "HSE06", "relaxation_energy_eV": {"HSE06": 1.36, "DD-r²SCAN": 1.38, "HISS": 1.35, "r²SCAN": 1.09}, "phonon_energy_meV": {"HSE06": 17, "DD-r²SCAN": 18, "HISS": 17, "r²SCAN": 17}, "Huang_Rhys_factor": {"HSE06": 62.0, "DD-r²SCAN": 60.0, "HISS": 62.0, "r²SCAN": 48.0}}], "electron_capture": {"reaction": "Hf_Si–S_O(0) + e⁻ → Hf_Si–S_O(-1)", "centre": "neutral", "energy_released_eV": {"HSE06": 0.58, "DD-r²SCAN": 1.58, "HISS": 0.93, "r²SCAN": 0.27}, "barrier_rests_on_an_extended_curve_in": "DD-r²SCAN and r²SCAN", "barrier_on_the_curves_eV": {"DD-r²SCAN": 0.01, "HISS": 0.06}, "Marcus's_barrier_eV": {"HSE06": 0.16, "DD-r²SCAN": 0.0, "HISS": 0.06, "r²SCAN": 0.24}, "emitted_light_eV": {"DD-r²SCAN": 0.2}, "absorbed_light_that_frees_the_carrier_eV": {"HSE06": 2.38, "DD-r²SCAN": 3.17, "HISS": 2.68, "r²SCAN": 2.08}, "doubts_on_the_cross_section": "A value over 8.7e-14 cm² passes what s-wave scattering allows at 300 K, so it only shows that the capture is very fast.", "direct_multiphonon_cross_section_at_300_K_cm²": {"HSE06": 8e-16, "DD-r²SCAN": 1.2e-13, "HISS": 4.1e-14, "r²SCAN": 3.4e-18}, "its_range_among_the_hybrids_in_decades": 2.2, "in_HSE06": {"coupling_eV_per_u½Å": 0.051, "coupling_taken_at": "Hf_Si–S_O(-1)", "Sommerfeld_factor_at_300_K": 1.0, "coefficient_at_300_K_cm³_per_s": 1.3e-08, "cross_section_cm²": {"150 K": 6.2e-17, "450 K": 2.2e-15}, "its_activation_energy_near_300_K_eV": 0.07}}, "hole_capture": {"reaction": "Hf_Si–S_O(-1) + h⁺ → Hf_Si–S_O(0)", "centre": "attractive", "energy_released_eV": {"HSE06": 7.25, "DD-r²SCAN": 9.0, "HISS": 8.04, "r²SCAN": 6.33}, "barrier_on_the_curves_eV": {"HSE06": "over 2.5", "DD-r²SCAN": "over 2.5", "HISS": "over 2.5", "r²SCAN": "over 2.5"}, "Marcus's_barrier_eV": {"HSE06": "over 2.5", "DD-r²SCAN": "over 2.5", "HISS": "over 2.5", "r²SCAN": "over 2.5"}, "emitted_light_eV": {"HSE06": 5.44, "DD-r²SCAN": 7.41, "HISS": 6.29, "r²SCAN": 4.53}, "its_width_at_0_K_eV": {"HSE06": 0.6, "DD-r²SCAN": 0.58, "HISS": 0.59, "r²SCAN": 0.59}, "absorbed_light_that_frees_the_carrier_eV": {"DD-r²SCAN": 10.38}, "doubts_on_the_cross_section": "In HSE06 the capture releases over three times its relaxation energy, where one vibration gives far too little, and other routes usually take over. An attractive centre often captures much faster through its hydrogen-like states.", "direct_multiphonon_cross_section_at_300_K_cm²": {"HSE06": "under 1e-24", "DD-r²SCAN": "under 1e-24", "HISS": "under 1e-24", "r²SCAN": "under 1e-24"}, "in_HSE06": {"coupling_eV_per_u½Å": 0.02, "coupling_taken_at": "Hf_Si–S_O(-1)", "Sommerfeld_factor_at_300_K": 63.0}}, "agreement_between_methods": {"the_level_lies": {"in the gap's upper half": "HSE06, DD-r²SCAN, HISS and r²SCAN"}, "the_lower_barrier_on_the_curves_is": {"the electron's": "HSE06, DD-r²SCAN, HISS and r²SCAN"}, "the_electron's_capture_is": {"not inverted": "HSE06, HISS and r²SCAN", "inverted": "DD-r²SCAN"}, "the_hole's_capture_is": {"inverted": "HSE06, DD-r²SCAN, HISS and r²SCAN"}, "range_of_λ_among_the_hybrids_as_percent_of_its_mean": 6}, "atoms_in_HSE06": {"orbital_that_takes_the_carrier": "By Löwdin's projections at x = 0.5 and one k-point, which can make like atoms differ, it has 63% on Hf1 (mostly d), 8% on Si1 (mostly p) and 7% on S1 (mostly p), and 2% on the half of the atoms that is furthest from the defect.", "bonds_and_near_distances_that_change_most_Å_from_0_to_-1": ["Hf1–Si1 3.65 → 3.03", "Si1–O4 1.602 → 1.662", "O3–Hf1 1.915 → 1.971", "Hf1–S1 2.368 → 2.421", "O2–Hf1 1.914 → 1.967", "O1–Hf1 1.910 → 1.943", "Si1–O5 1.610 → 1.641"], "columns": "atom | place at x = 0, in Å from the defect's middle | move to x = 1, in Å | moments at x = 0 and 1, in μB | Bader charges likewise", "nearest_atoms": ["Hf1 | -0.85 0.17 -0.81 | 0.17 -0.26 0.25 | 0.00 0.44 | 2.61 2.31", "S1 | 0.85 -0.17 0.81 | 0.38 0.18 0.12 | 0.00 0.13 | -1.28 -1.39", "O1 | -1.80 1.55 0.11 | 0.06 -0.24 0.18 | 0.00 0.01 | -1.50 -1.52", "O2 | 0.30 0.78 -2.21 | 0.05 -0.12 0.16 | 0.00 0.01 | -1.50 -1.53", "O3 | -1.85 -1.38 -1.33 | -0.13 0.13 -0.14 | 0.00 0.02 | -1.50 -1.55", "Si1 | 1.05 -2.16 1.25 | -0.10 0.14 -0.14 | 0.00 0.19 | 3.24 3.00", "O4 | 2.55 -2.25 1.83 | -0.11 -0.14 -0.07 | 0.00 0.00 | -1.68 -1.68", "O5 | -0.03 -2.63 2.35 | -0.03 0.08 -0.06 | 0.00 0.03 | -1.68 -1.69"]}, "curves_in_HSE06": {"columns": "x | Q in u½Å | the cell's energy in eV above its own minimum, of Hf_Si–S_O(0) | of Hf_Si–S_O(-1). Brackets mark a point that the curve leaves out, as one charge's electrons are changing their state there or before it, and a dash one that wasn't obtained.", "points": ["-1.23 | -8.84 | 2.615 | –", "-0.93 | -6.66 | 1.419 | –", "-0.63 | -4.50 | 0.619 | (1.641)", "-0.31 | -2.25 | 0.148 | (1.257)", "0.00 | 0.00 | 0.000 | (0.921)", "0.25 | 1.79 | 0.088 | 0.649", "0.50 | 3.58 | 0.354 | 0.349", "0.75 | 5.37 | 0.806 | 0.101", "1.00 | 7.16 | 1.469 | 0.000", "1.30 | 9.34 | 2.614 | 0.194", "1.52 | 10.91 | 3.714 | 0.629", "1.75 | 12.57 | 5.168 | 1.431", "1.98 | 14.19 | 6.936 | 2.636"]}, "host_crystal": {"primitive_cell_Å": ["4.9192 0.0000 0.0000", "-2.4596 4.2602 0.0000", "0.0000 0.0000 5.4160"], "supercell_matrix": [[-2, 1, 0], [-2, -3, 0], [2, 1, 2]], "nearest_image_Å": 13, "means_over_directions_in_r²SCAN": {"optical_permittivity": 2.4, "static_permittivity": 4.5, "mean_longitudinal_optical_phonon_meV": 124}, "masses_of_one_band_and_valley_in_HSE06": {"electron": {"density_of_states": 0.49, "harmonic_mean": 0.49}, "hole": {"density_of_states": 4.2, "harmonic_mean": 3.0}}}, "notes_on_the_results": {"notes_with_values_in_HSE06_unless_they_name_another_method": ["In Hf_Si–S_O(-1), S has left its site.", "Hf_Si–S_O(-1) is never the lowest charge (a negative U), by at least 0.17 eV: 0 and -2 are equal at 7.07 eV from the valence band's edge.", "In r²SCAN the relaxation energy of Hf_Si–S_O(-1) is from a calculated point that the curves leave out, where the carrier has partly spread. The extended curve passes above it, at 1.56 eV, since the spreading lowers that point and the extension can overshoot, so the electron's barrier is rough.", "A level that involves a strongly relaxed state can depend on the cell. "]}, "run_times": ["HSE06 relaxation and search for lower electronic states in our DFT code, 3 runs (144 atoms): 20 to 32 s each on one H100.", "HSE06 in our DFT code: both charges' relaxations, the points of both curves, and the searches for lower electronic states (144 atoms): 174 s on one H100.", "HSE06 relaxation of the perfect supercell, and band edges in the primitive cell, in our DFT code (144 atoms): 15 s on one H200.", "HSE06 electron–phonon couplings with the band edges in our DFT code (144 atoms): 108 s on one H100.", "DD-r²SCAN in our DFT code: both charges' relaxations, the points of both curves, and the searches for lower electronic states (144 atoms): 231 s on one H100.", "DD-r²SCAN relaxation of the perfect supercell, and band edges in the primitive cell, in our DFT code (144 atoms): 14 s on one H200.", "HISS in our DFT code: both charges' relaxations, the points of both curves, and the searches for lower electronic states (144 atoms): 476 s on one H100.", "HISS relaxation of the perfect supercell, and band edges in the primitive cell, in our DFT code (144 atoms): 24 s on one H200.", "r²SCAN in our DFT code: both charges' relaxations, the points of both curves, and the searches for lower electronic states (144 atoms): 470 s on 32 vCPUs (AMD EPYC 9755).", "r²SCAN relaxation of the perfect supercell, and band edges in the primitive cell, in our DFT code (144 atoms): 10 s on 32 vCPUs (AMD EPYC)."]}